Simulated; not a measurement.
{"formula": "SiAs2Te4", "space_group": "R-3m", "property": "one free layer's structure and bands, and the energy to peel it off the crystal", "method": {"name": "r²SCAN+rVV10, with HSE06 for the gap that is marked so", "program": "dft", "known_error": "In our tests its exfoliation energies lay within the wide scatter of measurements for three crystals and 35% under the one measurement for a fourth, the gaps of 11 monolayers were on average a fifth narrower than tunnelling spectra give on a substrate (which itself narrows them), and the ionisation energies of three dichalcogenides were within 0.15 eV of the usual values on a substrate, so that with the narrow gaps their affinities came out 0.4 to 0.6 eV too large, while wide-gap BN's ionisation energy was 1.5 eV too small. Those tests were all without HSE06."}, "notes": ["The layer's other figures leave out spin–orbit coupling.", "The shortest contact between the crystal's layers is Te–Te.", "The layer was relaxed with about 14 Å of vacuum between its images, keeping its symmetry, and wasn't tested for distortions or unstable vibrations. Its cell is converged to about 0.3% by its stress, with any steps made between relaxations in fixed cells.", "The space group and the ground state are the bulk crystal's, as are the sizes of the errors in the later notes, though their warnings about the method hold for the layer too."], "caution": "Some of these results are doubtful; see the notes after them.", "values": {"exfoliation_energy_meV_per_Å2": 22.7, "exfoliation_energy_meV_per_atom": 46, "layer_band_gap_eV": 0.23, "layer_gap_is_direct": false, "layer_least_direct_gap_eV": 0.34, "layer_valence_top_at": "a point 0.3 of the way from Γ to K", "layer_conduction_bottom_at": "a point 0.2 of the way from Γ to K", "layer_band_gap_hse06_eV": 0.4, "layer_band_gap_with_spin_orbit_eV": 0.21, "layer_ionisation_energy_eV": 4.48, "layer_electron_affinity_eV": 4.25, "layer_magnetic_order": "none", "layer_thickness_between_outermost_nuclei_Å": 10.25, "layer_strain_when_freed_percent": -0.5, "layer_spacing_in_the_crystal_Å": 13.15, "shortest_contact_between_layers_Å": 3.76}, "structure": {"free_layer": {"layer_group_in_its_standard_setting": "p-3m1", "cell": {"a": 4.038, "b": 4.038, "gamma": 120.0}, "columns": ["element", "x", "y", "height_Å"], "atoms": [["Si", 0.0, 0.0, 0.0], ["As", 0.6667, 0.3333, -3.554], ["As", 0.3333, 0.6667, 3.554], ["Te", 0.0, 0.0, -5.127], ["Te", 0.3333, 0.6667, -1.651], ["Te", 0.6667, 0.3333, 1.651], ["Te", 0.0, 0.0, 5.127]], "relaxed_in": "r²SCAN+rVV10"}, "bulk_crystal": {"cell": {"a": 4.058, "c": 39.458}, "sites": [["Si", "3a", 0, 0, 0], ["As", "6c", 0, 0, 0.4227], ["Te", "6c", 0, 0, 0.1294], ["Te", "6c", 0, 0, 0.2918]], "relaxed_in": "r²SCAN+rVV10", "starting_structure": "a calculated one from the Alexandria database"}}, "ground_state": {"method": "r²SCAN+rVV10", "program": "dft", "energy_above_hull_meV_per_atom": 113, "magnetic_order": "none"}, "notes_on_the_results": {"notes": ["Where the edges lie is less sure than the gap, since other valleys may come close.", "In HSE06, by the DFT code, at the same positions and without spin–orbit coupling, the layer's gap is 0.40 eV, direct or nearly so. The crystal's gap in HSE06 is zero.", "In the DFT code's r²SCAN+rVV10, the layer's gap is 0.21 eV with spin–orbit coupling and 0.23 eV without. The gaps alone don't show whether it has inverted the bands.", "The remaining notes are on the crystal's structure and ground state.", "The ground state's bands, in r²SCAN+rVV10, touch or overlap only slightly, and that functional can close a real gap."]}, "run_times": {"this_property": ["r²SCAN+rVV10 single point, 5 runs (7 atoms, 980 k-points): 13 to 15 s each on 16 vCPUs, summing to 70 s.", "r²SCAN+rVV10 single point, 3 runs (7 atoms, cell with vacuum): from 5 s (36 k-points) to 11 s (196 k-points) on 4 vCPUs (AMD EPYC), summing to 22 s.", "r²SCAN+rVV10 relaxation in a fixed cell, 3 runs (7 atoms, 196 k-points, cell with vacuum, 4 steps): 5 to 11 s each on 16 vCPUs (AMD EPYC), summing to 21 s.", "r²SCAN+rVV10 single point with band energies, 2 runs (7 atoms, 64 k-points, bands at 72 k-points, cell with vacuum): 7 to 10 s each on 16 vCPUs (Intel Xeon).", "r²SCAN+rVV10 single point with band energies, 10 runs (7 atoms, 64 k-points, cell with vacuum): from 7 s (bands at 18 k-points) to 18 s (bands at 50 k-points) on 4 vCPUs (AMD EPYC), summing to 2.0 min.", "HSE06 single point with band energies, 7 runs (7 atoms): from 22 s (100 k-points, bands at 8 k-points) to 68 s (98 k-points, bands at 21 k-points, cell with vacuum) on 16 vCPUs, summing to 4.8 min.", "r²SCAN+rVV10+SOC single point with band energies, 2 runs (7 atoms, 36 k-points, cell with vacuum): 6 s (bands at 10 k-points) and 24 s (with a search for the band edges over many further k-points) on 16 vCPUs (AMD EPYC).", "Together these used 2.0 vCPU-hours."]}}